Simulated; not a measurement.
{"formula": "Sr2Rh4AuSn3", "space_group": "P-4m2", "property": "Mössbauer parameters", "of": {"nucleus": "197Au"}, "method": {"name": "r²SCAN", "program": "dft", "known_error": "Those of linear gold(I) were 11 to 38% too small, and those of square-planar gold(III) up to 1.9 mm/s off, most of all where the measured one is near zero."}, "notes": ["Spin–orbit coupling is left out, which can move the gradients at and beside Au and Sn. In our tests it moved some heavy elements' by next to nothing, and Bi's in Bi₂Se₃ by over half.", "The line was fitted to shifts from −1.47 to +2.45 mm/s, so one outside that range may be further off."], "values": {"sites": {"Au": {"isomer_shift_mm_per_s": null, "quadrupole_splitting_mm_per_s": 0.08, "Vzz_1e21_V_per_m2": 0.76, "asymmetry": 0, "Vzz_axis": "along c"}}}, "structure": {"cell": {"a": 4.481, "c": 10.846}, "sites": [["Sr", "2g", 0, 0.5, 0.2528], ["Rh", "1a", 0, 0, 0], ["Rh", "1b", 0.5, 0.5, 0], ["Rh", "2g", 0, 0.5, 0.635], ["Au", "1c", 0.5, 0.5, 0.5], ["Sn", "1d", 0, 0, 0.5], ["Sn", "2g", 0, 0.5, 0.8747]], "relaxed_in": "r²SCAN", "starting_structure": "a calculated one from the Alexandria database"}, "ground_state": {"method": "r²SCAN", "program": "dft", "energy_above_hull_meV_per_atom": 59, "magnetic_order": "none"}, "notes_on_the_results": {"notes": ["The parameters are for atoms at rest. Velocities are for the γ ray of 77.3 keV. The splitting has the sign of eQVzz, for the ground level's tabulated quadrupole moment Q of +547 mb (Stone, IAEA, INDC(NDS)-0833, 2021).", "At Au the isomer shift comes out as +3.15 mm/s.", "By Löwdin's projections in the DFT code, Au's d orbitals hold 9.65 electrons, and dxy + dx²−y² − (dxz + dyz)/2 − dz² is −0.03, with z along the axis of Vzz. These counts move charge from anions to cations, so they compare only between sites with like neighbours, and to about 0.03 electron. A positive imbalance makes Vzz more positive, but uneven p orbitals, which aren't counted, often outweigh it.", "The isomer shift is against a source in Pt, from the density at the nucleus by a straight line that is fitted to the measured shifts of 12 sites. It misses those by nearly a fifth of their range, so the shift isn't given as a value."]}, "run_times": {"this_property": ["r²SCAN single point with electric field gradients (10 atoms, 1,800 k-points): 3.5 min on 4 vCPUs (Intel Xeon).", "r²SCAN single point with electric field gradients on a coarser k-mesh as a check (10 atoms, 784 k-points): 55 s on 4 vCPUs (Intel Xeon).", "r²SCAN single point (10 atoms, 384 k-points): 43 s on 4 vCPUs (AMD EPYC).", "Together these used 20 vCPU-minutes."]}}